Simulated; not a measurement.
{"formula": "PdVSe4", "space_group": "Cm", "property": "orbital make-up of the electronic states", "method": {"name": "r²SCAN+rVV10, with Löwdin's projections of the states", "program": "our DFT code", "known_error": "In our tests on 61 crystals, our DFT code and VASP agreed within 0.05 eV on a centre and 1 point on a share nine times in ten, but another choice of orbitals often changes a share by 10 to 60% of itself, and typically moves a centre by 0.1 eV, or by 0.3 for an early metal's d and 0.7 for a metal's p."}, "notes": ["Our DFT code projects the states on free atoms' orbitals, made orthogonal by Löwdin's method, and our own script averages over energy, so counts and shares are approximate.", "A shell's centre is the mean energy of the middle 80% of its filled states, over all its element's atoms, and its marks are the means around their 10% and 90% points. Its count includes its share of the bonds, so a formally empty shell has one too.", "Energies are from the Fermi level, and states are counted down to −12 eV, or −17 for V 3d and Se 4p. A shell may have gaps between its marks, so its centre is a mean and needn't be a level. Weight in a distant band can pull a mark far out, and the centre too.", "Densities of states are of both spins, and are converged to about 5%, except beside narrow peaks and in dips. Those at the Fermi level are averaged over about 0.1 eV, so beside a steep edge they take in its tail.", "The rest of the states lies in shells that aren't named, such as most elements' outer s, or in no orbital, as between the atoms. Most metals' empty p shells aren't projected on, so their neighbours' counts and shares take in part of that weight.", "These states are calculated without spin–orbit coupling, which would split Se 4p.", "The remaining notes are on the crystal's structure and ground state.", "Without a U, r²SCAN+rVV10 can turn an insulating sulfide or selenide with moments into a metal, as r²SCAN did GaV₄S₈ in our tests, though most such metals had no gap in HSE06 either.", "r²SCAN+rVV10 can give a metal moments that are too large, or that the real one lacks, and can choose the wrong order."], "values": {"filled_shells": {"Pd 4d": {"electrons_per_atom": 8.7, "centre_eV": -4.38, "lower_mark_eV": -5.7, "upper_mark_eV": -2.4}, "V 3d": {"electrons_per_atom": 3.8, "centre_eV": -2.19, "lower_mark_eV": -5.6, "upper_mark_eV": -0.3}, "Se 4p": {"electrons_per_atom": 4.3, "centre_eV": -3.23, "lower_mark_eV": -5.6, "upper_mark_eV": -1.1}}, "states_at_the_fermi_level_per_eV_per_atom": 0.15, "mean_states_per_eV_per_atom_in_ranges_from_the_fermi_level": {"−1.5 to 0 eV": 0.49, "−0.3 to 0 eV": 0.39, "0 to 0.3 eV": 0.32, "0 to 1.5 eV": 0.64}, "shares_at_the_fermi_level_percent": {"Se 4p": 67, "Pd 4d": 17, "V 3d": 12, "the rest": 4}, "states_at_the_fermi_level_per_eV_per_atom_of_its_element": {"Pd 4d": 0.15, "V 3d": 0.1, "Se 4p": 0.15}}, "structure": {"cell": {"a": 12.286, "b": 3.566, "c": 5.946, "beta": 100.77}, "sites": [["Pd", "2a", 0, 0, 0], ["V", "2a", 0.496, 0, 0.5715], ["Se", "2a", 0.1058, 0, 0.4025], ["Se", "2a", 0.3923, 0, 0.152], ["Se", "2a", 0.6347, 0, 0.904], ["Se", "2a", 0.8618, 0, 0.62]], "relaxed_in": "r²SCAN+rVV10", "starting_structure": "a calculated one from the Alexandria database"}, "ground_state": {"method": "r²SCAN+rVV10", "program": "our DFT code", "energy_above_hull_meV_per_atom": 51, "magnetic_order": "ferromagnetic"}, "notes_on_the_results": {"notes": ["Within 1.5 eV of the Fermi level the density of states, per eV and atom and averaged over about 0.1 eV, is highest (0.92) at +1.00 eV. Within 1.5 eV of the Fermi level it is lowest (0.12) at −0.05 eV."]}, "run_times": {"this_property": ["Our DFT code, r²SCAN+rVV10 single point with density of states (6 atoms, 600 k-points, 3,971-point k-mesh for the density of states, spin-polarised): 2.8 min on 16 vCPUs (AMD EPYC)."]}}